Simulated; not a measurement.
{"formula": "TiMnRuIr", "space_group": "F-43m", "property": "Mössbauer parameters", "of": {"nucleus": "193Ir"}, "method": {"name": "r²SCAN", "program": "dft", "known_error": "These runs use the DFT code's usual PAW data, as the ground state did."}, "notes": ["The hyperfine field rests on the calculated magnetic order, leaves out its orbital and dipolar parts, which can be as large, and isn't given as a value. It has hardly been tested at this nucleus, and may be several times off.", "Spin–orbit coupling is left out, which can move the gradients at and beside Ir. In our tests it moved some heavy elements' by next to nothing, and Bi's in Bi₂Se₃ by over half.", "The gradients are those of the magnetic state, whose order, uneven filling of the orbitals or slight distortion can give a site a gradient or an asymmetry that the structure's symmetry forbids.", "The remaining notes are on the crystal's structure and ground state.", "A non-collinear magnetic order, of which none was calculated, may be lower.", "r²SCAN can give a metal moments that are too large, or that the real one lacks, and can choose the wrong order."], "caution": "The crystal's structure or ground state is in some doubt; see the notes after the results.", "structure": {"cell": {"a": 6.107}, "sites": [["Ti", "4a", 0, 0, 0], ["Mn", "4b", 0.5, 0.5, 0.5], ["Ru", "4c", 0.25, 0.25, 0.25], ["Ir", "4d", 0.75, 0.75, 0.75]], "relaxed_in": "r²SCAN", "starting_structure": "a calculated one from the Alexandria database"}, "values": {"sites": {"Ir": {"isomer_shift_mm_per_s": 1.0, "quadrupole_splitting_mm_per_s": 0.37, "Vzz_1e21_V_per_m2": 2.4, "asymmetry": 0, "Vzz_axis": "along ⟨111⟩ (along its bonds to Mn and Ti)", "contact_hyperfine_field_T": null}}}, "ground_state": {"method": "r²SCAN", "program": "dft", "energy_above_hull_meV_per_atom": 23, "magnetic_order": "antiferromagnetic"}, "notes_on_the_results": {"notes": ["The parameters are for atoms at rest. Velocities are for the γ ray of 73 keV. The splitting has the sign of eQVzz, for the ground level's tabulated quadrupole moment Q of +751 mb (Stone, IAEA, INDC(NDS)-0833, 2021).", "At Ir the calculation gives a contact hyperfine field of size 23.1 T.", "By Löwdin's projections in the DFT code, Ir's d orbitals hold 8.06 electrons, and dxy + dx²−y² − (dxz + dyz)/2 − dz² is +0.02, with z along the axis of Vzz. These counts move charge from anions to cations, so they compare only between sites with like neighbours, and to about 0.03 electron. A positive imbalance makes Vzz more positive, but uneven p orbitals, which aren't counted, often outweigh it.", "The isomer shift is against Ir metal, from the density at the nucleus by a straight line that is fitted to the measured shifts of 7 sites. So few sites make the known error itself unsure, and five of them are complex ions, which we calculated in salts of our own choice.", "The structure's symmetry would allow no gradient at Ir, but the magnetic order, or a distortion too slight to be shown, breaks that symmetry.", "The remaining notes are on the crystal's structure and ground state.", "In its magnetic order, a distortion strains the crystal by up to 0.4% and shifts atoms by up to 0.01 Å, which is averaged out in the structure that is given."]}, "run_times": {"this_property": ["r²SCAN single point with electric field gradients (8 atoms, 4,000 k-points, spin-polarised): 32 s on 16 vCPUs (AMD EPYC).", "r²SCAN single point with electric field gradients on a coarser k-mesh as a check (8 atoms, 1,728 k-points, spin-polarised): 3.7 min on 4 vCPUs (Intel Xeon).", "r²SCAN single point (8 atoms, 864 k-points, spin-polarised): 41 s on 16 vCPUs (Intel Xeon).", "Together these used 34 vCPU-minutes."]}}